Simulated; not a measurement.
{"formula": "GaAl2Te3", "space_group": "C2/m", "property": "electric field gradients and quadrupole couplings", "method": {"name": "r²SCAN+rVV10", "program": "dft", "known_error": "In our tests on 74 crystals, 83 quadrupole couplings of various elements lay typically 10% from the measured ones, and within 25% four times in five, though small ones can be far off."}, "notes": ["The gradients are for atoms at rest. Vzz is the tensor's principal value of largest size. A coupling is the size of eQVzz/h, for the isotope's tabulated quadrupole moment Q (Stone, IAEA, INDC(NDS)-0833, 2021). A site's number counts its element's sites in the structure's order.", "Spin–orbit coupling is left out, which can move the gradients at and beside Te. In our tests it moved some heavy elements' by next to nothing, and Bi's in Bi₂Se₃ by over half.", "The remaining notes are on the crystal's structure and ground state.", "The gap in r²SCAN+rVV10 is typically 20 to 30% too narrow, by our tests."], "caution": "Some of these results are doubtful; see the notes after them.", "structure": {"cell": {"a": 17.944, "b": 4.093, "c": 10.714, "beta": 107.78}, "sites": [["Ga", "4i", 0.0635, 0, 0.0833], ["Al", "4i", 0.2565, 0, 0.6974], ["Al", "4i", 0.3602, 0, 0.5807], ["Te", "4i", 0.0433, 0, 0.3218], ["Te", "4i", 0.3425, 0, 0.3251], ["Te", "4i", 0.3469, 0, 0.9466]], "relaxed_in": "r²SCAN+rVV10", "starting_structure": "a calculated one from the Open Quantum Materials Database"}, "values": {"sites": {"Ga": {"Vzz_1e21_V_per_m2": -7.94, "asymmetry": 0.1, "isotope": "69Ga", "quadrupole_coupling_size_MHz": 32.8, "highest_NQR_line_MHz": 16.4}, "Al1": {"Vzz_1e21_V_per_m2": -3.28, "asymmetry": 0.07, "Vzz_axis": "towards a neighbouring Al", "isotope": "27Al", "quadrupole_coupling_size_MHz": 11.6, "highest_NQR_line_MHz": 3.49}, "Al2": {"Vzz_1e21_V_per_m2": -3.27, "asymmetry": 0.03, "Vzz_axis": "towards a neighbouring Al", "isotope": "27Al", "quadrupole_coupling_size_MHz": 11.6, "highest_NQR_line_MHz": 3.48}, "Te1": {"Vzz_1e21_V_per_m2": -14.0, "asymmetry": 0.81}, "Te2": {"Vzz_1e21_V_per_m2": -11.5, "asymmetry": 0.33}, "Te3": {"Vzz_1e21_V_per_m2": -13.0, "asymmetry": 0.8}}}, "ground_state": {"method": "r²SCAN+rVV10", "program": "dft", "energy_above_hull_meV_per_atom": 10, "magnetic_order": "none"}, "notes_on_the_results": {"notes": ["By Löwdin's projections, Al1's p orbital along the axis of Vzz holds 0.79 electrons, and the two across it 0.56 each on average; Al2's p orbital along the axis of Vzz holds 0.78 electrons, and the two across it 0.56 each on average. These counts move charge from anions to cations, so they compare only between sites with like neighbours, and to about 0.03 electron. In our tests such counts followed large changes of a gradient, but not always those of about 10%.", "Where the asymmetry is near 1, Vzz's sign and axis say little.", "The remaining notes are on the crystal's structure and ground state.", "Another structure of this formula, one from OQMD in space group C2/m too but with its atoms arranged differently, lies 10 meV per atom below the crystal."]}, "run_times": {"this_property": ["r²SCAN+rVV10 single point with electric field gradients (12 atoms, 108 k-points): 11 s on 16 vCPUs (AMD EPYC).", "r²SCAN+rVV10 single point (12 atoms, 108 k-points): 14 s on 16 vCPUs (AMD EPYC).", "Together these used 6.7 vCPU-minutes."]}}